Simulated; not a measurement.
{"formula": "C4H4CoN2O6V2", "space_group": "C2/c", "property": "electric field gradients and quadrupole couplings", "method": {"name": "r²SCAN+rVV10", "program": "dft", "known_error": "In our tests on 74 crystals, none a known magnet or with a U, 83 quadrupole couplings lay typically 10% from the measured ones, but small ones can be far off, and in four salts with nearly degenerate d orbitals Fe's Mössbauer splittings were mostly 1.6 to 3 times too large."}, "notes": ["The gradients are for atoms at rest. Vzz is the tensor's principal value of largest size. A coupling is the size of eQVzz/h, for the isotope's tabulated quadrupole moment Q (Stone, IAEA, INDC(NDS)-0833, 2021). A site's number counts its element's sites in the structure's order.", "The gradients are those of the magnetic state, whose order, uneven filling of the orbitals or slight distortion can give a site a gradient or an asymmetry that the structure's symmetry forbids. Where it makes a site's atoms differ, the largest is given. An NQR line leaves out the hyperfine field of that order, which would split it.", "Our tests had no ²H, and no ¹⁴N in a molecule. Where water or a CH₃, NH₃ or NH₄ group turns, a measured coupling is an average, and can be far smaller.", "The remaining notes are on the crystal's structure and ground state.", "Without a U, the gap in r²SCAN+rVV10 of a compound with moments on an open d shell can be several times too narrow.", "r²SCAN+rVV10 can choose the wrong magnetic order, or give one to a crystal that really has none."], "caution": "Some of these results are doubtful; see the notes after them.", "values": {"sites": {"Co": {"Vzz_1e21_V_per_m2": -8.76, "asymmetry": 0.84, "isotope": "59Co", "quadrupole_coupling_size_MHz": 88.9, "highest_NQR_line_MHz": 17.6}, "V": {"Vzz_1e21_V_per_m2": -4.6, "asymmetry": 0.37, "Vzz_axis": "towards a neighbouring O", "isotope": "51V", "quadrupole_coupling_size_MHz": 5.79, "highest_NQR_line_MHz": 1.22}, "C1": {"Vzz_1e21_V_per_m2": 3.18, "asymmetry": 0.09}, "C2": {"Vzz_1e21_V_per_m2": 2.96, "asymmetry": 0.78}, "C3": {"Vzz_1e21_V_per_m2": 4.12, "asymmetry": 0.69}, "O1": {"Vzz_1e21_V_per_m2": 3.68, "asymmetry": 0.84, "isotope": "17O", "quadrupole_coupling_size_MHz": 2.28, "highest_NQR_line_MHz": 0.619}, "O2": {"Vzz_1e21_V_per_m2": -3.54, "asymmetry": 0.82, "isotope": "17O", "quadrupole_coupling_size_MHz": 2.19, "highest_NQR_line_MHz": 0.597}, "O3": {"Vzz_1e21_V_per_m2": -3.43, "asymmetry": 0.31, "isotope": "17O", "quadrupole_coupling_size_MHz": 2.13, "highest_NQR_line_MHz": 0.626}, "N": {"Vzz_1e21_V_per_m2": -7.26, "asymmetry": 0.24, "isotope": "14N", "quadrupole_coupling_size_MHz": 3.59, "highest_NQR_line_MHz": 2.9}, "H1": {"Vzz_1e21_V_per_m2": 2.85, "asymmetry": 0.05, "isotope": "2H", "quadrupole_coupling_size_MHz": 0.197, "highest_NQR_line_MHz": 0.15}, "H2": {"Vzz_1e21_V_per_m2": 2.92, "asymmetry": 0.07, "isotope": "2H", "quadrupole_coupling_size_MHz": 0.202, "highest_NQR_line_MHz": 0.155}, "H3": {"Vzz_1e21_V_per_m2": 2.76, "asymmetry": 0.06, "isotope": "2H", "quadrupole_coupling_size_MHz": 0.191, "highest_NQR_line_MHz": 0.146}}}, "structure": {"cell": {"a": 12.778, "b": 9.746, "c": 6.988, "beta": 111.73}, "sites": [["Co", "4c", 0.25, 0.25, 0], ["V", "8f", 0.1062, 0.0239, 0.1927], ["C", "4e", 0, 0.415, 0.25], ["C", "4e", 0, 0.6876, 0.25], ["C", "8f", 0.0992, 0.4884, 0.3387], ["O", "8f", 0.0598, 0.0465, 0.4223], ["O", "8f", 0.1728, 0.1649, 0.1788], ["O", "8f", 0.1987, 0.0991, 0.8077], ["N", "8f", 0.0992, 0.3739, 0.839], ["H", "4e", 0, 0.304, 0.25], ["H", "4e", 0, 0.7985, 0.25], ["H", "8f", 0.1798, 0.4377, 0.4106]], "relaxed_in": "r²SCAN+rVV10", "starting_structure": "a measured one from the Crystallography Open Database"}, "ground_state": {"method": "r²SCAN+rVV10", "program": "dft", "energy_above_hull_meV_per_atom": 150, "magnetic_order": "antiferromagnetic"}, "notes_on_the_results": {"notes": ["By Löwdin's projections, V's d orbitals hold 3.26 electrons, and dxy + dx²−y² − (dxz + dyz)/2 − dz² is −0.12, with z along the axis of Vzz. These counts move charge from anions to cations, so they compare only between sites with like neighbours, and to about 0.03 electron. A positive imbalance makes Vzz more positive, but uneven p orbitals, which aren't counted, often outweigh it.", "Where the asymmetry is near 1, Vzz's sign and axis say little.", "The remaining notes are on the crystal's structure and ground state.", "Learned potentials relaxed some other structures of this formula and put them higher, and DFT didn't calculate them, so one may still be lower."]}, "run_times": {"this_property": ["r²SCAN+rVV10 single point with electric field gradients (38 atoms, 120 k-points, spin-polarised): 4.2 min on 16 vCPUs (AMD EPYC).", "r²SCAN+rVV10 single point (38 atoms, 120 k-points, spin-polarised): 3.6 min on 16 vCPUs (AMD EPYC).", "Together these used 2.1 vCPU-hours."]}}